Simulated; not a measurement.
{"material": "amorphous Hf₅₃Si₄₇ oxide", "family": "amorphous high-κ oxides", "design": {"base": "Hf", "second": "Si", "second_percent": 47, "third": null, "third_percent": 0, "fourth": null, "fourth_percent": 0, "nitrogen": 0}, "nominal_atomic_percent": {"Hf": 17.67, "O": 66.67, "Si": 15.67}, "method": "One cell of this glass, which learned potentials quenched from the melt and DFT then relaxed. One cell's values scatter about the glass's. Springs kept the hot anions from pairing. So fast a quench leaves more disorder than a real glass has, and the composition may really crystallise or unmix. VASP then calculated the cells in r²SCAN+rVV10 at one k-point, without spin. A learned potential proposes how the ions follow a strain or a field, and directions in which it slides are pinned. That can leave one cell's modulus a fifth too high. The moduli are Voigt's averages, an upper bound. Neighbours are counted within 1.32 times the cation's usual distance to its three nearest anions, and their means are over the cations. The mean bond length averages each kind of bond's median. The formation energy is from the elements' crystals and molecules, with no correction. The electrons' responses are plain r²SCAN's. The spectrum is of independent electrons on a finer mesh, with the empty bands raised by HSE06's shift. Tauc's line is fitted where α is 30,000 to 200,000 per cm, and no gap is given where it ends well below the cells' lowest transitions. The index is at 633 nm, from ε∞ in a finite field, with that spectrum's dispersion.", "check_against_measurements": {"summary": "Against measurements on dense films and bulk glasses of oxides and oxynitrides, this method's mean error, and its root-mean-square error in a change, were: density 1% low and 5% (45 cases); Young's modulus 18% low and 21% (29 cases); index 1% high and 3% (34 cases); dielectric constant κ 3% low and 37% (76 cases); Tauc gap 13% low and 23% (31 cases, and 1 with no value). Over amorphous materials of all sorts, they were 1% high and 2% for 50 bond lengths, and 1% high and 13% for 53 coordination numbers. No formation energy or thermal conductivity was compared.", "properties": {"density": {"bar": "met", "least_change_taken_as_resolved": "12%"}, "Young's modulus": {"bar": "missed, with an error in a change of 21% (23% among films), against a bar of 11% and 64% for predicting no change", "least_change_taken_as_resolved": "26%"}, "refractive index": {"bar": "missed, with an error in a change of 4.1% among films, against a bar of 3.5% and 19% for predicting no change", "least_change_taken_as_resolved": "7%"}, "dielectric constant κ": {"bar": "missed, with an error in a change of 37% (45% among films), against a bar of 15% and 90% for predicting no change", "least_change_taken_as_resolved": "57%"}, "Tauc gap": {"bar": "missed, with an error in a change of 23%, against a bar of 9% and 39% for predicting no change", "least_change_taken_as_resolved": "26%"}, "mean bond length": {"bar": "missed, with an error in a change of 2.7% among films, against a bar of 2% and 22% for predicting no change", "least_change_taken_as_resolved": "4%"}, "mean coordination number": {"bar": "missed, with an error in a change of 13% (15% among films), against a bar of 10% and 69% for predicting no change", "least_change_taken_as_resolved": "17%"}}}, "atoms_in_the_cell": {"Hf": 18, "O": 68, "Si": 16}, "density_g_per_cm3": 5.583, "youngs_modulus_gpa": 92.849, "mean_coordination": 5.118, "mean_bond_length_angstrom": 1.92, "formation_energy_ev_per_atom": -3.299, "static_dielectric_constant": 9.165, "refractive_index": 1.762, "tauc_gap_ev": 5.614, "bulk_modulus_gpa": 73.788, "shear_modulus_gpa": 35.98, "electronic_dielectric_constant": 3.039, "hse06_gap_between_levels_at_gamma_ev": 5.768, "failures": [], "structure_from_the_learned_potential": {"cubic_cell_side_angstrom": 11.263, "positions_angstrom": {"Hf": [[1.314, 8.167, 3.235], [4.564, 1.502, 4.642], [11.26, 4.611, 10.81], [1.306, 0.888, 4.347], [0.097, 7.576, 9.279], [8.526, 4.505, 4.362], [3.969, 0.504, 7.707], [5.35, 7.704, 11.038], [1.268, 2.01, 1.543], [8.185, 5.972, 1.164], [3.601, 6.793, 7.663], [6.209, 8.856, 7.93], [6.601, 1.6, 1.688], [4.685, 11.094, 10.706], [5.443, 4.554, 3.578], [0.562, 5.778, 6.817], [3.067, 3.597, 6.557], [4.228, 10.2, 2.386]], "O": [[6.823, 4.486, 5.161], [8.614, 2.155, 9.768], [6.39, 1.029, 10.708], [1.759, 7.365, 7.961], [8.994, 2.641, 3.942], [11.045, 1.219, 2.841], [0.751, 6.758, 11.02], [4.217, 3.54, 4.979], [10.201, 8.572, 3.635], [5.375, 9.397, 0.854], [0.188, 5.461, 8.781], [4.401, 4.962, 7.996], [1.032, 3.675, 6.923], [3.917, 2.642, 8.145], [3.465, 7.201, 0.197], [11.155, 2.904, 9.839], [0.205, 3.565, 1.228], [2.929, 8.229, 5.153], [7.294, 4.956, 2.722], [8.383, 0.882, 2.143], [11.248, 1.837, 5.419], [7.057, 8.789, 9.979], [2.254, 4.919, 0.186], [9.437, 5.128, 11.22], [5.822, 2.493, 3.28], [8.95, 6.798, 5.276], [10.476, 7.314, 7.3], [4.983, 7.641, 6.426], [3.382, 0.663, 9.587], [9.904, 2.494, 7.542], [4.559, 6.286, 4.108], [4.813, 0.646, 1.379], [10.257, 4.454, 5.792], [2.07, 11.248, 2.292], [6.358, 3.2, 9.056], [2.551, 5.586, 6.312], [9.477, 7.777, 9.748], [7.106, 3.129, 0.485], [0.461, 9.483, 9.736], [4.842, 7.703, 9.016], [2.224, 2.275, 3.328], [10.517, 0.483, 9.145], [2.723, 1.595, 5.959], [8.418, 7.94, 0.878], [6.419, 6.213, 0.292], [2.898, 2.48, 0.552], [9.556, 11.232, 4.332], [0.334, 6.783, 4.724], [1.631, 6.54, 2.193], [6.411, 9.898, 6.177], [9.382, 9.271, 6.027], [5.856, 11.189, 3.703], [3.016, 10.12, 0.336], [7.774, 7.734, 7.482], [0.524, 0.118, 0.225], [4.329, 4.404, 1.857], [1.156, 10.02, 4.808], [3.084, 8.685, 2.708], [3.454, 10.914, 4.446], [5.326, 1.146, 6.33], [5.284, 8.822, 4.028], [5.311, 10.526, 8.718], [4.457, 4.084, 10.474], [7.777, 9.389, 3.936], [2.986, 10.17, 6.956], [9.59, 5.958, 2.996], [0.706, 9.095, 1.564], [9.359, 10.125, 10.861]], "Si": [[4.474, 7.658, 4.844], [3.553, 3.939, 0.546], [10.059, 2.032, 9.082], [1.566, 10.331, 1.024], [8.562, 8.685, 10.708], [2.104, 6.495, 0.657], [7.134, 2.434, 10.276], [9.269, 9.681, 4.47], [2.641, 9.839, 5.44], [6.4, 9.917, 4.585], [4.835, 3.719, 8.979], [9.095, 7.786, 6.627], [9.471, 1.239, 3.285], [10.868, 3.034, 6.382], [10.798, 10.664, 10.298], [10.106, 6.98, 4.11]]}}, "structure_relaxed_by_dft": {"cubic_cell_side_angstrom": 11.221, "positions_angstrom": {"Hf": [[1.325, 8.083, 3.221], [4.461, 1.517, 4.537], [0.045, 4.567, 10.77], [1.271, 0.843, 4.373], [0.088, 7.531, 9.244], [8.473, 4.519, 4.374], [3.953, 0.515, 7.635], [5.346, 7.687, 10.97], [1.306, 1.961, 1.555], [8.127, 5.877, 1.125], [3.566, 6.81, 7.611], [6.172, 8.855, 7.9], [6.567, 1.607, 1.673], [4.62, 11.121, 10.649], [5.407, 4.545, 3.577], [0.564, 5.754, 6.778], [3.062, 3.58, 6.559], [4.217, 10.143, 2.364]], "O": [[6.766, 4.481, 5.172], [8.63, 2.141, 9.82], [6.301, 1.17, 10.673], [1.713, 7.359, 7.897], [8.94, 2.652, 3.932], [11.02, 1.249, 2.853], [0.761, 6.723, 10.979], [4.159, 3.546, 4.955], [10.16, 8.538, 3.609], [5.356, 9.375, 0.832], [0.209, 5.425, 8.76], [4.376, 4.999, 8.0], [1.027, 3.662, 6.901], [4.057, 2.637, 8.073], [3.466, 7.18, 0.203], [11.193, 2.843, 9.815], [0.278, 3.542, 1.25], [2.888, 8.166, 5.118], [7.241, 4.97, 2.736], [8.356, 0.888, 2.126], [11.174, 1.835, 5.415], [7.024, 8.771, 9.934], [2.275, 4.885, 0.135], [9.434, 5.074, 11.156], [5.775, 2.506, 3.243], [8.886, 6.765, 5.232], [10.408, 7.25, 7.281], [4.962, 7.639, 6.38], [3.319, 0.705, 9.509], [9.854, 2.507, 7.558], [4.542, 6.284, 4.062], [4.777, 0.647, 1.388], [10.195, 4.448, 5.791], [2.039, 11.143, 2.301], [6.463, 3.345, 9.029], [2.552, 5.562, 6.287], [9.43, 7.741, 9.709], [7.148, 3.197, 0.542], [0.474, 9.425, 9.743], [4.79, 7.72, 8.969], [2.334, 2.152, 3.356], [10.471, 0.447, 9.104], [2.672, 1.572, 5.989], [8.35, 7.863, 0.882], [6.384, 6.151, 0.218], [2.924, 2.438, 0.555], [9.537, 11.2, 4.32], [0.317, 6.746, 4.714], [1.638, 6.452, 2.191], [6.385, 9.897, 6.159], [9.348, 9.223, 6.005], [5.819, 11.176, 3.66], [2.995, 10.094, 0.309], [7.711, 7.697, 7.451], [0.499, 0.11, 0.253], [4.312, 4.401, 1.842], [1.112, 9.968, 4.845], [3.083, 8.609, 2.68], [3.411, 10.838, 4.442], [5.261, 1.128, 6.216], [5.256, 8.823, 4.004], [5.299, 10.538, 8.7], [4.484, 4.005, 10.432], [7.74, 9.373, 3.917], [3.014, 10.067, 6.951], [9.556, 5.917, 2.957], [0.697, 9.001, 1.549], [9.313, 10.074, 10.852]], "Si": [[4.452, 7.649, 4.803], [3.562, 3.905, 0.529], [10.048, 2.007, 9.081], [1.543, 10.251, 1.014], [8.515, 8.635, 10.684], [2.115, 6.454, 0.65], [7.155, 2.529, 10.271], [9.236, 9.648, 4.449], [2.61, 9.773, 5.442], [6.37, 9.925, 4.565], [4.902, 3.753, 8.926], [9.036, 7.738, 6.601], [9.435, 1.256, 3.28], [10.808, 3.031, 6.381], [10.75, 10.606, 10.277], [10.052, 6.946, 4.07]]}}, "run_times": ["melt and quench on the learned potential PET-MAD-S 1.6, 6 runs (102 atoms): 3,647 to 8,170 s each on 4 vCPUs (AMD EPYC, Intel Xeon).", "r²SCAN+rVV10 relaxation in VASP, 6 runs (102 atoms): 297 to 1,984 s each on 16 vCPUs (AMD EPYC, Intel Xeon).", "r²SCAN response to a field in VASP, 4 runs (102 atoms): 946 to 1,689 s each on 16 vCPUs (AMD EPYC, Intel Xeon).", "r²SCAN+rVV10 force constants in VASP, 4 runs (102 atoms): 469 to 864 s each on 16 vCPUs (AMD EPYC, Intel Xeon).", "r²SCAN+rVV10 elastic constants in VASP, 6 runs (102 atoms): 795 to 1,424 s each on 16 vCPUs (AMD EPYC, Intel Xeon).", "HSE06 levels in VASP, 4 runs (102 atoms): 144 to 257 s each on 16 vCPUs (AMD EPYC, Intel Xeon).", "r²SCAN optical spectrum in VASP, 4 runs (102 atoms): 489 to 727 s each on 16 vCPUs (AMD EPYC, Intel Xeon)."]}